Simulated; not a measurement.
{"formula": "Tl2NpSnS4", "space_group": "P2/m", "property": "relaxed structure and formation energy", "method": {"name": "r²SCAN+rVV10", "program": "dft", "known_error": "On compounds of Pa to Cm in our tests, with or without rVV10, it missed over 50 measured formation enthalpies by 0.07 to 0.08 eV per atom and 147 volumes by 2.2% on average."}, "notes": ["A learned potential took the relaxation's first steps, and DFT finished it. No distortion of lower symmetry was looked for, except any that an order of spins or orbitals brings, so the crystal may be unstable against one.", "The values with spin–orbit coupling rest on a further run, with no atom moved and the spins started along c. All the others leave it out. With Pa to Cm we haven't tested the coupling's effect on the formation energy against measurement, and it can differ much between functionals and between programs.", "The hull is built from a list of measured and predicted phases of these elements, in the same method. Most of those were relaxed by a learned potential and then loosely by DFT, which in a few left the potential's cell as it was.", "In our tests the cohesive energies of Th to Cm missed by up to 1 eV per atom.", "Without spin–orbit coupling, which lowers free atoms of Tl, Pb, Bi and Po, the cohesive energy is too high.", "A label such as Tl1 counts that element's sites, in the structure's order.", "Our list of phases has no other structure of this formula, so none was compared.", "A partly filled 5f shell has several states in r²SCAN, and a calculation can end in one that is up to 0.1 eV per atom above the lowest, with another gap and another ranking of the magnetic orders.", "The moments on neptunium are the spins alone, without the orbital moment, which opposes the spin and is usually as large or larger. The real moments on neptunium, and their order, may be quite different, or they may vanish.", "Neptunium has no stable isotope, so this crystal is radioactive.", "r²SCAN+rVV10 can choose the wrong magnetic order, or give one to a crystal that really has none."], "structure": {"cell": {"a": 7.178, "b": 4.073, "c": 7.619, "beta": 107.32}, "sites": [["Tl", "1a", 0, 0, 0], ["Tl", "1e", 0.5, 0.5, 0], ["Np", "1f", 0, 0.5, 0.5], ["Sn", "1g", 0.5, 0, 0.5], ["S", "2m", 0.2213, 0, 0.7001], ["S", "2n", 0.2454, 0.5, 0.298]], "relaxed_in": "r²SCAN+rVV10", "before_relaxation": {"source": "a calculated one from the Alexandria database", "space_group": "P2/m", "cell": {"a": 7.233, "b": 4.101, "c": 7.716, "beta": 107.43}, "sites": [["Tl", "1a", 0, 0, 0], ["Tl", "1e", 0.5, 0.5, 0], ["Np", "1f", 0, 0.5, 0.5], ["Sn", "1g", 0.5, 0, 0.5], ["S", "2m", 0.217, 0, 0.6956], ["S", "2n", 0.244, 0.5, 0.3004]]}}, "values": {"formation_energy_eV_per_atom": -0.993, "energy_above_hull_meV_per_atom": 36, "cohesive_energy_eV_per_atom": 4.17, "band_gap_eV": 0.16, "gap_is_direct": false, "least_direct_gap_eV": 0.46, "density_g_per_cm3": 6.97, "volume_Å3_per_atom": 26.58, "magnetic_order": "antiferromagnetic", "kind_of_order_is_decided_in_this_method": true, "net_moment_μB_per_formula_unit": 0.0, "formation_energy_with_spin_orbit_eV_per_atom": -0.946, "band_gap_with_spin_orbit_eV": 0.14, "dimensions_of_bonding": 3, "is_polar": false, "nearest_neighbours_Å": {"Np–S": 2.66, "Sn–S": 2.85, "Tl–S": 3.15}, "neighbours": {"Tl1": "6 S (2 at 3.15 and 4 at 3.17 Å) [TlS₆ octahedron, angles 77 to 103°]", "Tl2": "6 S (4 at 3.26 and 2 at 3.31 Å) [TlS₆ octahedron, angles 77 to 103°]", "Np": "6 S (2 at 2.66 and 4 at 2.75 Å) [NpS₆ octahedron, angles 84 to 96°]", "Sn": "6 S (2 at 2.85 and 4 at 2.86 Å) [SnS₆ octahedron, angles 81 to 99°]", "S1": "2 Np at 2.75 Å, 1 Sn at 2.85 Å and 3 Tl (1 at 3.15 and 2 at 3.26 Å)", "S2": "1 Np at 2.66 Å, 2 Sn at 2.86 Å and 3 Tl (2 at 3.17 and 1 at 3.31 Å)"}, "lowest_mixture_of_other_formulas": [{"formula": "Tl4NpS4", "space_group": "C2/m", "share_of_atoms": 0.45, "formation_energy_eV_per_atom": -0.96, "structure_is_from": "Alexandria"}, {"formula": "Np3S5", "space_group": "Pnma", "share_of_atoms": 0.2, "formation_energy_eV_per_atom": -2.07, "structure_is_from": "the Materials Project"}, {"formula": "SnS", "space_group": "Pnma", "share_of_atoms": 0.2, "formation_energy_eV_per_atom": -0.522, "structure_is_from": "the Materials Project"}, {"formula": "Tl2SnS3", "space_group": "Pnma", "share_of_atoms": 0.15, "formation_energy_eV_per_atom": -0.519, "structure_is_from": "our own calculations"}], "energy_above_that_mixture_meV_per_atom": 36}, "notes_on_the_results": {"notes": ["Through its 6 S, Tl1 shares edges with 6 Tl, 4 Np and 2 Sn, and corners with 6 Sn. Through its 6 S, Tl2 shares edges with 6 Tl, 2 Np and 4 Sn, and corners with 6 Np. Through its 6 S, Np shares edges with 6 Tl, 2 Np and 4 Sn, and corners with 6 Tl. Through its 6 S, Sn shares edges with 6 Tl, 4 Np and 2 Sn, and corners with 6 Tl.", "The formation energy is relative to hcp Tl, α-Np, grey Sn and orthorhombic S₈.", "The Tl₂SnS₃ in the mixture lies 18 meV per atom below a measured form, which is in space group C2/m (COD 1540278).", "Its gap is called direct or indirect in the zone of the magnetic cell, which is twice as large as the crystal's primitive cell and folds its bands. r²SCAN puts the filled 5f levels of neptunium too high and the empty ones too low, so the real gap may be much wider than r²SCAN's.", "Spin–orbit coupling changes the gap by at most a third, and on average narrows the direct gaps by under a third of the least one, so the bands are taken not to be inverted by it."]}, "run_times": {"relaxation_and_ground_state": ["The learned potential PET-OMat, first guess at the structure, which DFT may not use (8 atoms): 8 s on 4 vCPUs (AMD EPYC).", "r²SCAN+rVV10 single point, 9 runs (8 atoms): from 39 s (54 k-points, light settings) to 1.8 min (72 k-points, spin-polarised, light settings) on 4 vCPUs (Intel Xeon), summing to 11 min.", "r²SCAN+rVV10 single point, 8 runs (spin-polarised): from 19 s (16 atoms, 30 k-points, light settings) to 61 s (8 atoms, 256 k-points) on 16 vCPUs, summing to 5.0 min.", "r²SCAN+rVV10 relaxation, 4 runs (spin-polarised): from 65 s (8 atoms, 200 k-points, 2 steps) to 2.0 min (8 atoms, 96 k-points, 7 steps) on 16 vCPUs, summing to 6.1 min.", "r²SCAN+rVV10 single point with band energies, 4 runs (16 atoms, spin-polarised): from 65 s (100 k-points, bands at 15 k-points) to 2.1 min (100 k-points, bands at 50 k-points) on 16 vCPUs (Intel Xeon), summing to 6.4 min.", "r²SCAN+rVV10+SOC single point with band energies, 2 runs (16 atoms, 36 k-points): 6.8 min (bands at 12 k-points) and 33 min (with a search for the band edges over many further k-points) on 16 vCPUs (Intel Xeon).", "Together these used 16 vCPU-hours."]}}